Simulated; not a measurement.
{"formula": "TmFeO3", "space_group": "Pnma", "property": "relaxed structure and ground state", "method": {"name": "LDA", "program": "our DFT code", "in_general": "The crystal is relaxed with density functional theory in our DFT code, a plane-wave PAW code, using LDA, the local density approximation, with spin. DFT starts from a learned potential's guess (PET-MAD or PET-OMat) where that lies near the starting structure, and from the starting structure too where the guess goes far. A few collinear magnetic orders are tried wherever a moment survives, and the relaxation keeps the starting symmetry unless such an order lowers it. All this is at 0 K, for perfectly ordered crystals, without zero-point energy, spin–orbit coupling, a Hubbard U or long-range dispersion forces.", "caveats": ["Holding 4f in the core can leave false steps in formation energy against La and Lu, which keep it in the valence. We haven't measured them in LDA. A frozen 4f shell overstates the lanthanides' contraction. In our r²SCAN tests against measured cells, insulators' volumes were typically 2% too large with Pr or Nd and 1 to 2% too small with Dy to Tm, against 0.5% too large with Y, La or Lu.", "The ground state's runs didn't search the filling of the open d or f shell, so a state of lower energy, perhaps with a gap, may have been missed.", "Its PAW files were made for PBE, and in tests two programs' LDA formation energies typically differed by 0.01 eV per atom, and by 0.02 in oxides.", "Our PAW files hold the 4f electrons of Tm in the core, as those of a trivalent ion, so its 4f moments and levels are left out unless a method treats that shell by name."]}, "notes": ["Tm is calculated as trivalent, with its 4f electrons held in the core, so their moment and levels are left out. Its PAW file is pslibrary's, regenerated by Quantum ESPRESSO 7.5's atomic code with an added f projector that was set by agreement with VASP.", "Holding 4f in the core can leave false steps in formation energy against La and Lu, which keep it in the valence. We haven't measured them in LDA. A frozen 4f shell overstates the lanthanides' contraction. In our r²SCAN tests against measured cells, insulators' volumes were typically 2% too large with Pr or Nd and 1 to 2% too small with Dy to Tm, against 0.5% too large with Y, La or Lu."], "structure": {"cell": {"a": 5.419, "b": 7.137, "c": 4.917}, "sites": [["Tm", "4c", 0.0819, 0.25, 0.4723], ["Fe", "4a", 0, 0, 0], ["O", "4c", 0.4677, 0.25, 0.6081], ["O", "8d", 0.1954, 0.5522, 0.6838]], "relaxed_in": "LDA", "starting_structure": "a measured one from the Crystallography Open Database", "before_relaxation": {"space_group": "Pnma", "cell": {"a": 5.576, "b": 7.584, "c": 5.251}, "sites": [["Tm", "4c", 0.0691, 0.25, 0.481], ["Fe", "4a", 0, 0, 0], ["O", "4c", 0.4559, 0.25, 0.6148], ["O", "8d", 0.1943, 0.5587, 0.6907]]}}, "values": {"volume_Å3_per_atom": 9.51, "density_g_per_cm3": 9.53, "formation_energy_eV_per_atom": -2.805, "band_gap_eV": 0.0, "magnetic_order_without_4f_moments": "ferromagnetic", "net_spin_moment_without_4f_moments_μB_per_formula_unit": 1.0, "largest_atomic_spin_moment_without_4f_moments_μB": 0.8}, "measured": ["Measured at an unlisted temperature: a = 5.576 Å, b = 7.584 Å and c = 5.251 Å (Marezio et al., Acta Crystallographica B 26, 2008, 1970; COD 2107088). The relaxed volume is 14.4% smaller. In the measured cell, the relaxed fractional coordinates put every atom within 0.09 Å of its measured place."], "notes_on_the_results": {"notes": ["Relaxed TmFeO₃: space group Pnma, 20 atoms in the primitive cell, 9.51 Å³ per atom, 9.53 g/cm³", "Neighbours: Tm has 8 O at 2.15 to 2.47 Å [1 more O at 2.92 Å]. Fe has 6 O (2 at 1.87 and 4 at 1.92 Å) [FeO₆ octahedron, angles 87 to 93°]. O1 has 2 Fe at 1.87 Å (145° apart) and 2 Tm at 2.15 and 2.19 Å. O2 has 2 Fe at 1.92 Å (145° apart) and 3 Tm (1 at 2.20, 1 at 2.34 and 1 at 2.47 Å). The shortest Tm–Fe distance is 2.89 Å, Tm–Tm 3.48 Å and Fe–Fe 3.57 Å.", "Formation energy: −2.805 eV per atom, from hcp Tm (space group P6_3/mmc), hcp Fe (space group P6_3/mmc; LDA puts this form 160 meV per atom lower than bcc Fe) and O₂ molecules.", "Magnetism: ferromagnetic, with a net moment of 1.00 μB per formula unit (μ₀M = 0.245 T). The pairs that O bridges at over 140° are Fe–O–Fe at 3.57 Å (145°) and 3.66 Å (145°). The moments within atomic spheres, whose radii are about 0.4 of each atom's shortest bond and so grow with it, are Fe 0.80, O1 0.04 μB. Tm's 4f moment is left out, since its 4f electrons are held in the core.", "This is the lowest state found from 23 collinear starts. On the structure relaxed from parallel spins, rougher runs with fewer k-points give the states these energies in meV per Fe, by the share of Fe–Fe pairs that are opposed: parallel, 0; none at 3.57 Å, 1/4 at 3.66 Å and half at 4.92 Å, +14.7; half at 3.57 Å, none at 3.66 Å and none at 4.92 Å, +16.2; none at 3.57 Å, half at 3.66 Å and all at 4.92 Å, +25; all at 3.57 Å, all at 3.66 Å and none at 4.92 Å, +84. With each relaxed and with the full k-points, the best other state of short period lies 21 meV per Fe higher. An order that turns over less often, as with two layers up and two down, or unevenly, as with one spin in four, lies closer to parallel spins, at +13.5 meV per Fe with the full k-points, but isn't counted as the best other state. The list leaves out further states, from +25 up.", "Band gap (LDA): none, so it is a metal. The density of states at the Fermi level, averaged over about 0.1 eV, is 0.57 per eV per atom. Its spin polarisation is 100%, in favour of the minority spin. It is a half-metal: the majority spin has a gap of 0.73 eV, with the Fermi level 0.44 eV above the gap's lower edge."]}, "run_times": {"this_calculation": ["Our DFT code, LDA single point, 15 runs (20 atoms): from 9 s (96 k-points, light settings) to 39 s (96 k-points, spin-polarised, light settings) on 4 vCPUs, summing to 6.2 min.", "Our DFT code, LDA single point, 21 runs (spin-polarised): from 11 s (40 atoms, 48 k-points, light settings) to 7.6 min (80 atoms, 128 k-points) on 16 vCPUs, summing to 20 min.", "Our DFT code, LDA relaxation, 6 runs (spin-polarised): from 2.0 min (20 atoms, 180 k-points, 9 steps) to 14 min (80 atoms, 48 k-points, 6 steps) on 16 vCPUs, summing to 29 min.", "Our DFT code, LDA single point with band energies, 2 runs (20 atoms, 512 k-points, spin-polarised): 28 s (bands at 11 k-points) and 33 s (bands at 215 k-points) on 16 vCPUs (AMD EPYC).", "Together these used 14 vCPU-hours."]}}